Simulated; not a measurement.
{"formula": "Na2SnCl6", "space_group": "P2_1/c", "property": "Mössbauer parameters", "of": {"nucleus": "119Sn"}, "method": {"name": "r²SCAN+rVV10", "program": "dft", "known_error": "In our tests its isomer shifts missed 27 measured ones by 0.12 mm/s on average, and its splittings were typically a quarter off, and too large for tin(II)."}, "notes": ["The parameters are for atoms at rest. Velocities are for the γ ray of 23.87 keV. The splitting has the sign of eQVzz, for the excited level's tabulated quadrupole moment Q of −132 mb (Stone, IAEA, INDC(NDS)-0833, 2021).", "The isomer shift is against CaSnO₃ or SnO₂, from the density at the nucleus by a straight line that is fitted to the measured shifts of 27 sites. How well it ranks similar crystals hasn't been tested.", "Spin–orbit coupling is left out, which can move the gradients at and beside Sn. In our tests it moved some heavy elements' by next to nothing, and Bi's in Bi₂Se₃ by over half.", "Where the asymmetry is near 1, the signs and Vzz's axis say little.", "The remaining notes are on the crystal's structure and ground state.", "The gap of a halide in r²SCAN+rVV10 is typically 25 to 35% too narrow, by our tests."], "caution": "The crystal's structure or ground state is in some doubt; see the notes after the results.", "values": {"sites": {"Sn": {"isomer_shift_mm_per_s": 0.67, "quadrupole_splitting_mm_per_s": -0.09, "Vzz_1e21_V_per_m2": 0.99, "asymmetry": 0.92, "Vzz_axis": "towards a neighbouring Cl"}}}, "structure": {"cell": {"a": 6.534, "b": 6.911, "c": 11.332, "beta": 121.98}, "sites": [["Na", "4e", 0.3068, 0.0926, 0.7664], ["Sn", "2a", 0, 0, 0], ["Cl", "4e", 0.1047, 0.0393, 0.24], ["Cl", "4e", 0.2381, 0.702, 0.0637], ["Cl", "4e", 0.3594, 0.1886, 0.0571]], "relaxed_in": "r²SCAN+rVV10", "starting_structure": "a calculated one from the Open Quantum Materials Database"}, "ground_state": {"method": "r²SCAN+rVV10", "program": "dft", "energy_above_hull_meV_per_atom": 0, "magnetic_order": "none"}, "notes_on_the_results": {"notes": ["By Löwdin's projections, Sn's valence shell holds 1.05 s and 1.79 p electrons, of which the p orbital along the axis of Vzz holds 0.59 electrons, and the two across it 0.60 each on average. These counts move charge from anions to cations, so they compare only between sites with like neighbours, and to about 0.03 electron. In our tests an imbalance of under 0.2 electron followed the gradient poorly. In a few test crystals an s electron was worth about +3.6 mm/s of shift, and a p electron −0.4.", "The remaining notes are on the crystal's structure and ground state.", "Learned potentials relaxed some other structures of this formula and put them higher, and DFT didn't calculate them, so one may still be lower."]}, "run_times": {"this_property": ["r²SCAN+rVV10 single point with electric field gradients (18 atoms, 96 k-points): 15 s on 16 vCPUs (Intel Xeon).", "r²SCAN+rVV10 single point (18 atoms, 96 k-points): 31 s on 16 vCPUs (Intel Xeon).", "Together these used 12 vCPU-minutes."]}}